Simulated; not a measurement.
{"series": "The ions of IrMe(CO)ₙ, in the gas", "what_changes": "the number of CO ligands, n", "about": "These values are gathered from the members' own records, and the series may have further members that aren't given here. A pair of members is compared in the methods that have both. The methods disagree on it if two put it in opposite orders, each by more than any stated margin, and it's otherwise too close to tell if one is within that margin. Signs are counted likewise. A percentage is null where the mean size is within the margin. Agreement between methods doesn't show that they're right.", "quantities": [{"quantity": "the vertical ionisation energy, in eV", "methods_and_checks": ["Single points in PySCF, in a triple-zeta basis with diffuse functions (quadruple zeta for CCSD(T)), on ωB97X-D3(BJ) structures, with a shared spin–orbit shift and, unless the value is vertical, zero-point energy. A member may never have been made. The check that follows covers only the members that are marked as within it. On 24 measured vertical ionisation energies of transition metals' compounds (d⁰ and d¹⁰ halides and oxides, metallocenes and two carbonyls), ωB97M-V is off by a mean of 0.22 eV (2.3%), which passes the limit of 5% that was set beforehand, as do its trends."], "members": [{"member": "IrMe", "ωB97M-V": 8.32, "PBE0-D3(BJ)": 8.23, "r²SCAN-D4": 8.32, "B2GP-PLYP-D3(BJ)": 8.37, "CCSD(T)": 8.35}, {"member": "IrMe(CO)", "ωB97M-V": 7.89, "PBE0-D3(BJ)": 7.97, "r²SCAN-D4": 8.04, "B2GP-PLYP-D3(BJ)": 8.17, "CCSD(T)": 8.15}, {"member": "IrMe(CO)2", "ωB97M-V": 8.61, "PBE0-D3(BJ)": 8.69, "r²SCAN-D4": 8.74, "B2GP-PLYP-D3(BJ)": 8.91, "CCSD(T)": 8.84}, {"member": "IrMe(CO)3", "ωB97M-V": 8.43, "PBE0-D3(BJ)": 8.55, "r²SCAN-D4": 8.63, "B2GP-PLYP-D3(BJ)": 8.75, "CCSD(T)": 8.64}, {"member": "IrMe(CO)4", "ωB97M-V": 8.8, "PBE0-D3(BJ)": 8.9, "r²SCAN-D4": 8.91, "B2GP-PLYP-D3(BJ)": 9.02}], "agreement": {"margin": 0.05, "all methods": {"on_each_member's_sign": {"agree": 5, "disagree": 0}, "on_each_pair's_order": {"agree": 10, "disagree": 0}}, "PBE0-D3(BJ) against ωB97M-V": {"on_each_member's_sign": {"agree": 5, "disagree": 0}, "on_each_pair's_order": {"agree": 10, "disagree": 0}, "mean_difference": 0.058, "mean_absolute_difference_as_percent_of_the_mean_size": 1.1, "mean_absolute_difference_in_changes_between_members_as_percent_of_their_mean_size": 20.9}, "r²SCAN-D4 against ωB97M-V": {"on_each_member's_sign": {"agree": 5, "disagree": 0}, "on_each_pair's_order": {"agree": 10, "disagree": 0}, "mean_difference": 0.118, "mean_absolute_difference_as_percent_of_the_mean_size": 1.4, "mean_absolute_difference_in_changes_between_members_as_percent_of_their_mean_size": 20.9}, "B2GP-PLYP-D3(BJ) against ωB97M-V": {"on_each_member's_sign": {"agree": 5, "disagree": 0}, "on_each_pair's_order": {"agree": 10, "disagree": 0}, "mean_difference": 0.234, "mean_absolute_difference_as_percent_of_the_mean_size": 2.8, "mean_absolute_difference_in_changes_between_members_as_percent_of_their_mean_size": 29.4}, "CCSD(T) against ωB97M-V": {"on_each_member's_sign": {"agree": 4, "disagree": 0}, "on_each_pair's_order": {"agree": 6, "disagree": 0}, "mean_difference": 0.183, "mean_absolute_difference_as_percent_of_the_mean_size": 2.2, "mean_absolute_difference_in_changes_between_members_as_percent_of_their_mean_size": 31.3}}}, {"quantity": "the adiabatic ionisation energy, in eV", "methods_and_checks": ["Single points in PySCF, in a triple-zeta basis with diffuse functions (quadruple zeta for CCSD(T)), on ωB97X-D3(BJ) structures, with a shared spin–orbit shift and, unless the value is vertical, zero-point energy. A member may never have been made. Each ion has the lowest form that any start reached. Other isomers weren't searched for, and may lie lower. The check that follows covers only the members that are marked as within it. On 23 measured adiabatic ionisation energies of transition metals' compounds (small oxides, carbonyls, Cp compounds and three monofluorides), ωB97M-V is off by a mean of 0.22 eV (2.9%), which passes the limit of 5% that was set beforehand, as do its trends."], "members": [{"member": "IrMe", "ωB97M-V": 8.3, "PBE0-D3(BJ)": 8.21, "r²SCAN-D4": 8.3, "B2GP-PLYP-D3(BJ)": 8.34, "CCSD(T)": 8.33}, {"member": "IrMe(CO)", "ωB97M-V": 7.79, "PBE0-D3(BJ)": 7.93, "r²SCAN-D4": 8.04, "B2GP-PLYP-D3(BJ)": 8.14, "CCSD(T)": 8.09}, {"member": "IrMe(CO)2", "ωB97M-V": 7.89, "PBE0-D3(BJ)": 8.12, "r²SCAN-D4": 8.27, "B2GP-PLYP-D3(BJ)": 8.23, "CCSD(T)": 8.1}, {"member": "IrMe(CO)3", "ωB97M-V": 8.24, "PBE0-D3(BJ)": 8.47, "r²SCAN-D4": 8.61, "B2GP-PLYP-D3(BJ)": 8.66, "CCSD(T)": 8.5}, {"member": "IrMe(CO)4", "ωB97M-V": 7.83, "PBE0-D3(BJ)": 8.0, "r²SCAN-D4": 8.1, "B2GP-PLYP-D3(BJ)": 8.11}], "agreement": {"margin": 0.05, "all methods": {"on_each_member's_sign": {"agree": 5, "disagree": 0}, "on_each_pair's_order": {"agree": 6, "disagree": 1, "too_close_to_tell": 3}}, "PBE0-D3(BJ) against ωB97M-V": {"on_each_member's_sign": {"agree": 5, "disagree": 0}, "on_each_pair's_order": {"agree": 8, "disagree": 1, "too_close_to_tell": 1}, "mean_difference": 0.136, "mean_absolute_difference_as_percent_of_the_mean_size": 2.1, "mean_absolute_difference_in_changes_between_members_as_percent_of_their_mean_size": 51.0}, "r²SCAN-D4 against ωB97M-V": {"on_each_member's_sign": {"agree": 5, "disagree": 0}, "on_each_pair's_order": {"agree": 7, "disagree": 1, "too_close_to_tell": 2}, "mean_difference": 0.254, "mean_absolute_difference_as_percent_of_the_mean_size": 3.2, "mean_absolute_difference_in_changes_between_members_as_percent_of_their_mean_size": 61.5}, "B2GP-PLYP-D3(BJ) against ωB97M-V": {"on_each_member's_sign": {"agree": 5, "disagree": 0}, "on_each_pair's_order": {"agree": 8, "disagree": 1, "too_close_to_tell": 1}, "mean_difference": 0.286, "mean_absolute_difference_as_percent_of_the_mean_size": 3.6, "mean_absolute_difference_in_changes_between_members_as_percent_of_their_mean_size": 58.0}, "CCSD(T) against ωB97M-V": {"on_each_member's_sign": {"agree": 4, "disagree": 0}, "on_each_pair's_order": {"agree": 4, "disagree": 1, "too_close_to_tell": 1}, "mean_difference": 0.2, "mean_absolute_difference_as_percent_of_the_mean_size": 2.5, "mean_absolute_difference_in_changes_between_members_as_percent_of_their_mean_size": 45.7}}}, {"quantity": "the adiabatic electron affinity, in eV", "methods_and_checks": ["Single points in PySCF, in a triple-zeta basis with diffuse functions (quadruple zeta for CCSD(T)), on ωB97X-D3(BJ) structures, with a shared spin–orbit shift and, unless the value is vertical, zero-point energy. A member may never have been made. Each ion has the lowest form that any start reached. Other isomers weren't searched for, and may lie lower. The check that follows covers only the members that are marked as within it. On 36 measured adiabatic electron affinities of transition metals' compounds (mostly oxides and carbonyls, with only two halides), ωB97M-V is off by a mean of 0.20 eV (9.8%), which passes the limit of 12% that was set beforehand, as do its trends."], "members": [{"member": "IrMe", "note": "In the reference determinant of B2GP-PLYP-D3(BJ), IrMe⁻ is a mixture of spins (⟨S²⟩ is 0.98, against 0.75 for a pure doublet), which makes B2GP-PLYP-D3(BJ) less sure.", "ωB97M-V": 0.97, "PBE0-D3(BJ)": 1.08, "r²SCAN-D4": 1.1, "B2GP-PLYP-D3(BJ)": 1.03, "CCSD(T)": 1.21}, {"member": "IrMe(CO)", "note": "The spin–orbit shift, which is only rough for a transition metal's ions, is 0.30 eV for this value.", "ωB97M-V": 2.24, "PBE0-D3(BJ)": 2.09, "r²SCAN-D4": 2.06, "B2GP-PLYP-D3(BJ)": 2.14, "CCSD(T)": 2.17}, {"member": "IrMe(CO)2", "ωB97M-V": 1.57, "PBE0-D3(BJ)": 1.67, "r²SCAN-D4": 1.78, "B2GP-PLYP-D3(BJ)": 1.77, "CCSD(T)": 1.72}, {"member": "IrMe(CO)3", "ωB97M-V": 1.18, "PBE0-D3(BJ)": 1.37, "r²SCAN-D4": 1.49, "B2GP-PLYP-D3(BJ)": 1.23, "CCSD(T)": 1.19}, {"member": "IrMe(CO)4", "ωB97M-V": 0.43, "PBE0-D3(BJ)": 0.65, "r²SCAN-D4": 0.8, "B2GP-PLYP-D3(BJ)": 0.48}], "agreement": {"margin": 0.05, "all methods": {"on_each_member's_sign": {"agree": 5, "disagree": 0}, "on_each_pair's_order": {"agree": 9, "disagree": 0, "too_close_to_tell": 1}}, "PBE0-D3(BJ) against ωB97M-V": {"on_each_member's_sign": {"agree": 5, "disagree": 0}, "on_each_pair's_order": {"agree": 10, "disagree": 0}, "mean_difference": 0.094, "mean_absolute_difference_as_percent_of_the_mean_size": 12.1, "mean_absolute_difference_in_changes_between_members_as_percent_of_their_mean_size": 19.7}, "r²SCAN-D4 against ωB97M-V": {"on_each_member's_sign": {"agree": 5, "disagree": 0}, "on_each_pair's_order": {"agree": 10, "disagree": 0}, "mean_difference": 0.168, "mean_absolute_difference_as_percent_of_the_mean_size": 18.8, "mean_absolute_difference_in_changes_between_members_as_percent_of_their_mean_size": 30.3}, "B2GP-PLYP-D3(BJ) against ωB97M-V": {"on_each_member's_sign": {"agree": 5, "disagree": 0}, "on_each_pair's_order": {"agree": 10, "disagree": 0}, "mean_difference": 0.052, "mean_absolute_difference_as_percent_of_the_mean_size": 7.2, "mean_absolute_difference_in_changes_between_members_as_percent_of_their_mean_size": 14.5}, "CCSD(T) against ωB97M-V": {"on_each_member's_sign": {"agree": 4, "disagree": 0}, "on_each_pair's_order": {"agree": 5, "disagree": 0, "too_close_to_tell": 1}, "mean_difference": 0.0825, "mean_absolute_difference_as_percent_of_the_mean_size": 7.9, "mean_absolute_difference_in_changes_between_members_as_percent_of_their_mean_size": 25.5}}}, {"quantity": "the peak of the total cross section for ionisation by electrons, in Å²", "methods_and_checks": ["The binary-encounter-Bethe (BEB) model, on PySCF's Hartree–Fock orbitals with its threshold moved to DFT's ionisation energy, or on G₀W₀'s levels from ωB97X-D3(BJ). Both have core potentials beyond Ne. On 1 measured peak cross section of a transition metal's compound, BEB on Hartree–Fock's levels is off by 0.30 Å² (2.0%), but that is too few to judge."], "members": [{"member": "IrMe", "BEB on Hartree–Fock's levels": 9.48, "BEB on G₀W₀'s levels": 11.2}, {"member": "IrMe(CO)", "BEB on Hartree–Fock's levels": 12.5, "BEB on G₀W₀'s levels": 14.4}, {"member": "IrMe(CO)2", "BEB on Hartree–Fock's levels": 14.0, "BEB on G₀W₀'s levels": 16.3}, {"member": "IrMe(CO)3", "BEB on Hartree–Fock's levels": 16.3, "BEB on G₀W₀'s levels": 19.1}, {"member": "IrMe(CO)4", "BEB on Hartree–Fock's levels": 18.3, "BEB on G₀W₀'s levels": 21.3}], "agreement": {"BEB on G₀W₀'s levels against BEB on Hartree–Fock's levels": {"on_each_member's_sign": {"agree": 5, "disagree": 0}, "on_each_pair's_order": {"agree": 10, "disagree": 0}, "mean_difference": 2.34, "mean_absolute_difference_as_percent_of_the_mean_size": 16.6, "mean_absolute_difference_in_changes_between_members_as_percent_of_their_mean_size": 16.1}}}, {"quantity": "the mean static electronic polarisability, in Å³", "methods_and_checks": ["ωB97M-V without its VV10 term, in PySCF, with all electrons in x2c-TZVPPall and diffuse functions. The polarisability is the electronic part alone, from the dipole in small static fields. The check that follows covers only the members that are marked as within it. On 16 measured polarisabilities (of hydrides, halides, three metallocenes and OsO4), ωB97M-V is off by a mean of 0.31 Å³ (3.6%), which passes the limit of 6% that was set beforehand, as do its trends."], "members": [{"member": "IrMe", "ωB97M-V": 8.91}, {"member": "IrMe(CO)", "ωB97M-V": 10.5}, {"member": "IrMe(CO)2", "ωB97M-V": 12.3}, {"member": "IrMe(CO)3", "ωB97M-V": 14.6}, {"member": "IrMe(CO)4", "ωB97M-V": 16.6}]}]}